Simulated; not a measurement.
{"formula": "Pd3(AsO4)2", "space_group": "P-1", "property": "surface energy and band edges", "of": {"face": "(0 1 1)", "termination": "Pd, with 2 O at 1.14 Å beneath it as cut"}, "method": {"name": "r²SCAN on a slab, with HSE06 for the band edges that are marked so", "program": "dft", "known_error": "In our tests on ten faces, ionisation energies were on average 0.4 eV off in HSE06 and 0.8 in r²SCAN, and up to 1.1 and 1.7 too low (MgO), and seven faces' affinities 0.3 and 0.4 eV off on average, and up to 0.9 and 1.2; the surface energy is untested."}, "notes": ["The band edges are the crystal's own, and leave out the face's states in the gap.", "The cut parts a slightly buckled plane of atoms, and a face that ends in the whole plane can have very different values.", "The cut breaks 10.3 Pd–O (2.01 to 2.04 Å) bonds per nm², for the two new faces together.", "The slab is bare and stoichiometric. A learned potential (PET-OMat) chose its cut and starting positions, from which r²SCAN relaxed it, with its middle held. A reconstruction may have been missed."], "caution": "Some of these results are doubtful; see the notes after them.", "structure": {"cell": {"a": 5.269, "b": 6.293, "c": 6.382, "alpha": 75.84, "beta": 88.47, "gamma": 64.9}, "sites": [["Pd", "1a", 0, 0, 0], ["Pd", "2i", 0.253, 0.182, 0.3327], ["As", "2i", 0.3353, 0.3143, 0.7938], ["O", "2i", 0.1392, 0.5908, 0.6369], ["O", "2i", 0.1648, 0.2322, 0.0152], ["O", "2i", 0.3542, 0.7026, 0.1326], ["O", "2i", 0.3597, 0.0973, 0.6572]], "relaxed_in": "r²SCAN", "starting_structure": "a calculated one from the Open Quantum Materials Database", "slab": {"atoms": 130, "thickness_A": 23.8, "surface_cell": {"a": 7.88, "b": 10.54, "gamma": 69.4}}}, "values": {"surface_energy_J_per_m2": 0.6, "ionisation_energy_eV": 6.69, "electron_affinity_eV": 5.7, "ionisation_energy_hse06_eV": 7.57, "electron_affinity_hse06_eV": 5.01, "gap_at_face_eV": 0.36, "empty_surface_states_below_conduction_bottom_eV": 0.63, "tensile_surface_stress_averaged_over_directions_N_per_m": 0.0, "outer_atoms_move_out_from_slab_middle_A": {"Pd": {"least": -1.49, "greatest": -1.19}}}, "ground_state": {"method": "r²SCAN", "program": "dft", "energy_above_hull_meV_per_atom": 72, "magnetic_order": "none"}, "notes_on_the_results": {"notes": ["Relaxing doubles the face's cell.", "It moves Pd atoms by up to 2.1 Å, so the values are of a face that has rearranged, and may no longer end as it was cut.", "The remaining notes are on the crystal's structure and ground state.", "In our tests on compounds of Rh, Ir, Pd, Pt or Au with oxygen or a halogen, so narrow a gap in r²SCAN was typically 45 to 65% narrower than HSE06's, which may itself be too wide."]}, "run_times": {"this_property": ["The learned potential PET-OMat, first guess at the structure, which DFT may not use (13 atoms): 12 s on 4 vCPUs (AMD EPYC).", "The learned potential PET-OMat, screening and relaxations of candidate slabs, 3 runs (at most 128 atoms): from 60 s (1 face) to 9.5 min (14 faces) on 16 vCPUs (Intel Xeon), summing to 14 min.", "r²SCAN relaxation in a fixed cell, 7 runs (cell with vacuum): from 16 s (26 atoms, 20 k-points, 5 steps) to 1.9 min (130 atoms, 9 k-points, 5 steps) on 16 vCPUs, summing to 8.0 min.", "r²SCAN single point, 11 runs: from 10 s (26 atoms, 30 k-points, cell with vacuum) to 2.4 min (65 atoms, 63 k-points, cell with vacuum) on 16 vCPUs, summing to 8.8 min.", "r²SCAN single point (26 atoms, 12 k-points, cell with vacuum): 51 s on 4 vCPUs (Intel Xeon).", "r²SCAN single point with band energies, 3 runs (cell with vacuum): from 38 s (39 atoms, 30 k-points, bands at 29 k-points) to 4.6 min (65 atoms, 63 k-points, bands at 20 k-points) on 16 vCPUs, summing to 7.7 min.", "r²SCAN single point with band energies, 2 runs (13 atoms, bands at 1 k-point): 22 s (100 k-points) and 26 s (120 k-points) on 4 vCPUs (Intel Xeon).", "HSE06 single point with band energies (13 atoms, 100 k-points, bands at 4 k-points): 59 s on 16 vCPUs (AMD EPYC).", "HSE06 single point, 3 runs (cell with vacuum): from 32 s (26 atoms, 12 k-points) to 15 min (78 atoms, 6 k-points) on 16 vCPUs, summing to 20 min.", "Together these used 16 vCPU-hours.", "These runs were for 3 cuts of its faces together."]}}